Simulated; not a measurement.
{"formula": "CsC2AsH6Se2", "space_group": "C2/c", "property": "lattice thermal conductivity", "of": {"temperature_K": 600}, "method": {"name": "the phonons' Boltzmann equation by relaxation times, with three-phonon and isotope scattering, and wave-like tunnelling between branches, on forces from r²SCAN", "program": "The DFT code and phono3py 4.13, with our own scripts for the force constants", "known_error": "In our tests near 300 K, some in PBEsol, crystals that were too anharmonic for this method or had imaginary modes came out at 0.3 to 4 times the measured value."}, "notes": ["Hydrogen's zero-point motion is large, and its effect on the force constants is left out.", "Wavevectors q are in the reciprocal axes of the conventional cell.", "The remaining notes are on the crystal's structure and ground state.", "The gap in r²SCAN is typically 20 to 30% too narrow, by our tests."], "caution": "Some of these results are doubtful; see the notes after them.", "values": {"conductivity_W_per_m_K": null}, "structure": {"cell": {"a": 9.955, "b": 10.143, "c": 9.826, "beta": 116.33}, "sites": [["Cs", "4e", 0, 0.1084, 0.25], ["C", "8f", 0.1338, 0.4451, 0.9064], ["As", "4e", 0, 0.6729, 0.25], ["H", "8f", 0.0676, 0.4812, 0.4304], ["H", "8f", 0.1996, 0.3876, 1.0081], ["H", "8f", 0.2058, 0.4925, 0.8636], ["Se", "8f", 0.137, 0.2102, 0.6574]], "relaxed_in": "r²SCAN", "starting_structure": "a measured one from the Crystallography Open Database"}, "ground_state": {"method": "r²SCAN", "program": "dft", "energy_above_hull_meV_per_atom": 70, "magnetic_order": "none"}, "notes_on_the_results": {"notes": ["The conductivity isn't settled, since the fitted force constants give imaginary phonons, among them one of 12i cm⁻¹ at q = (0, 2/3, 0) (in the Brillouin zone of C2/c), with 30% of its kinetic energy on As, 29% on Se, 23% on C and 11% on Cs, so the crystal may be unstable at 0 K in this method, though the error from the fit or the k-points can be as large in a soft mode.", "With the imaginary modes simply left out, phono3py gives 3.5 W/(m K) at 600 K, as a mean over directions, with principal values from 2.6 to 5.3. That is by relaxation times and tunnelling, and without four-phonon scattering. It may be far off, and counts as no value. In our test in DFT, five real crystals with modes of up to 110i cm⁻¹ came out at 0.3 to 1.9 times their measured conductivities.", "Its harmonic spectrum, by frozen waves, leaves it unsettled whether any mode is imaginary. The lowest came out at 15i cm⁻¹ at the zone-boundary point q = (1, 0, 0)."]}, "run_times": {"this_property": ["Drawing of randomly displaced supercells: 5 s on 4 vCPUs (AMD EPYC).", "r²SCAN single point, 74 runs: from 7 s (72 atoms, 4 k-points) to 41 s (120 atoms, 12 k-points) on 16 vCPUs, summing to 21 min.", "r²SCAN DFPT permittivity and Born charges with their ground state (24 atoms, 32 k-points, further k-points of its own for the field's response): 34 s on 16 vCPUs (AMD EPYC).", "phono3py, harmonic phonons, after a fit of force constants to given forces (24 atoms, 250 q-points): 2.4 min on 16 vCPUs (AMD EPYC).", "phono3py, phonon Boltzmann transport by relaxation times with three-phonon scattering, after a fit of force constants to given forces (24 atoms, 250 q-points): 6.7 min on 16 vCPUs (AMD EPYC).", "Together these used 8.1 vCPU-hours."]}}